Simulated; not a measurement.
{"formula": "Ag2NiCl4", "space_group": "Cmmm", "property": "magnetic ground state among collinear orders", "method": {"name": "r²SCAN+U (U = 2.4 eV on Ni)", "program": "dft", "known_error": "On oxides and halides with a U in our tests, it told rightly whether a magnet has a net moment or is an antiferromagnet in 158 of 184, missed measured ordered moments by 0.3 μB on average, and gave an order to 10 of 11 that really have none. Its competing phases and elements may have used any of our builds. Put on one zero, their energies agreed within 0.13 meV per atom in nine of ten, but about one magnetic run in fifty ended in another state."}, "notes": ["The moments are spins alone, and a site's is that within a sphere whose radius is about 0.4 of its atom's shortest bond.", "A label such as Cl1 counts that element's sites, in the structure's order.", "In our tests on five chlorides and bromides, the gap in r²SCAN with a U was up to 1.5 eV too narrow."], "caution": "Some of these results are doubtful; see the notes after them.", "structure": {"cell": {"a": 8.228, "b": 10.869, "c": 3.599}, "sites": [["Ag", "4e", 0.25, 0.25, 0], ["Ni", "2c", 0.5, 0, 0.5], ["Cl", "4g", 0.2981, 0, 0], ["Cl", "4j", 0, 0.2761, 0.5]], "relaxed_in": "r²SCAN+U (U = 2.4 eV on Ni)", "starting_structure": "a calculated one, made by putting other elements into a structure from the Materials Project or the Crystallography Open Database and relaxing it with the learned potential PET-OMat"}, "values": {"magnetic_order": "antiferromagnetic", "kind_of_order_is_decided_in_this_method": true, "net_moment_μB_per_formula_unit": 0.0, "site_moments_μB": {"Ni": [1.69, -1.69], "Cl1": [0.08, -0.08], "Cl2": [0.04, -0.04]}, "list_of_orders": [{"order": "the ground state's order (spins opposed in none of the Ni–Ni pairs at 3.60 Å and all at 6.82 Å)", "energy_meV_per_magnetic_atom": -0.6}, {"order": "spins opposed in none of the Ni–Ni pairs at 3.60 Å and half at 6.82 Å", "energy_meV_per_magnetic_atom": -0.3}, {"order": "parallel spins", "energy_meV_per_magnetic_atom": 0}, {"order": "spins opposed in half of the Ni–Ni pairs at 3.60 Å and none at 6.82 Å", "energy_meV_per_magnetic_atom": 1.5}, {"order": "spins opposed in all of the Ni–Ni pairs at 3.60 Å and none at 6.82 Å", "energy_meV_per_magnetic_atom": 5.4}]}, "ground_state": {"method": "r²SCAN+U", "program": "dft", "energy_above_hull_meV_per_atom": 22}, "notes_on_the_results": {"notes": ["By their coarse meshes of k-points, the list's energies can be several meV off.", "Spins are parallel out to 3.60 Å, and opposed in all of the Ni–Ni pairs at 6.82 Å and in none at 7.20 Å. The spins form alternating (010) layers, 5.4 Å apart.", "This is the lowest state found from nine collinear starts. The list's distances and energies, per Ni, are from rougher runs with fewer k-points, on the structure relaxed from parallel spins. With the full k-points, and relaxed only where that promised a gain, this state lies 0.6 meV per Ni below parallel spins. Relaxing this order promised next to no gain, so its structure is the one to which the parallel start relaxed. The list leaves out further states, from +1.6 up."]}}